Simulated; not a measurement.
{"formula": "Y3Fe5O12", "space_group": "Ia-3d", "property": "each d shell's own U and V, and the gap and moments with them", "method": {"name": "linear response for U and V in r²SCAN, starting from the crystal as relaxed in r²SCAN+U (U = 2.5 eV on Fe)", "program": "dft", "settings": {"element": "Fe"}, "run_in": "r²SCAN+U+V", "as_run": ["The DFT code calculated U and V by linear response in r²SCAN, from small finite shifts of the levels, in the ground state's magnetic order and with no atom moved, and repeated that until they were self-consistent."], "by_quantity": ["band gap, spin moment of Fe: r²SCAN with its own U and V"], "in_general": "U, the repulsion within a d shell, and V, that with the ligands' p shells, come from their occupations' response to shifted levels, self-consistently in r²SCAN, on the ground state's structure and magnetic order. A U belongs to its functional and orbitals, here the 2+ ions'. Gaps missed measured ones by 0.4 eV on average in chlorides, bromides and chalcogenides, and 1 in oxides. MnF₂'s is over 3 eV too narrow. The DFT code calculates the states, their responses and each U and V. Our own scripts take means, gaps and orbitals' shares from its outputs, and the middle of any V that it gives only as a range.", "caveats": ["U and V are calculated, but the orbitals on which they act were chosen here partly for giving gaps nearer to some measured ones, perhaps including this crystal's."]}, "notes": ["The DFT code calculated U and V by linear response in r²SCAN, from small finite shifts of the levels, in the ground state's magnetic order and with no atom moved, and repeated that until they were self-consistent."], "structure": {"cell": {"a": 12.394}, "sites": [["Y", "24c", 0.125, 0, 0.25], ["Fe", "16a", 0, 0, 0], ["Fe", "24d", 0.375, 0, 0.25], ["O", "96h", 0.0268, 0.0568, 0.6507]], "relaxed_in": "r²SCAN+U (U = 2.5 eV on Fe)", "starting_structure": "a measured one from the Crystallography Open Database"}, "values": {"mean_U_by_linear_response_in_r²SCAN_in_eV": 5.37, "mean_V_to_the_ligands_by_linear_response_in_r²SCAN_in_eV": 1.14, "band_gap_by_r²SCAN+U+V_in_eV": 3.37, "band_gap_by_r²SCAN+U_with_its_own_U_and_no_V_in_eV": 3.15, "largest_moment_of_an_atom_by_r²SCAN+U+V_in_μB": 4.04}, "notes_on_the_results": {"notes": ["U: Fe1 5.46, Fe2 5.31 and Y 2.76 eV. V: Fe–O 1.21 eV at 1.87 Å and 1.06 eV at 2.02 Å; Y–O 0.75 eV at 2.36 to 2.44 Å.", "Raising the d levels of one Fe atom drives electrons out of its shell at 0.174 per eV with the potential held, and at 0.0935 once the other electrons have responded, on average over the Fe atoms. U is roughly the difference of those two rates' reciprocals.", "Occupations of the natural d orbitals, out of 1: Fe1, 5.67 electrons, majority 1.00 × 5 and minority 0.25 × 2, 0.07 × 3; Fe2, 5.80 electrons, majority 0.99 × 5 and minority 0.22 × 2, 0.18, 0.12, 0.10; Y, 1.16 electrons, 0.16, 0.14 × 2, 0.08, 0.06 of each spin.", "Band gap: U and V give 3.37 eV, the same U alone gives 3.15 eV, and plain r²SCAN gives 1.55 eV.", "Moments within atomic spheres, with U and V, with the same U alone and with neither, in turn: Fe1 4.04, 4.10 and 3.84; Fe2 3.77, 3.84 and 3.58 μB.", "Within 0.3 eV of the k-mesh's band edges, the valence band is 84% O p and 13% Fe d, and the conduction band 63% Fe d, 28% Y d and 3% O p. Here d is counted on the 2+ ions' orbitals. So large a U sinks the filled d levels too far: the top came out mostly O p even in oxides whose real top is a 3d shell's, such as LiCoO₂, so this can't show whether the real top is d or p.", "The valence band's top has the majority spin, by 0.14 eV, and the conduction band's bottom has the minority spin, by 0.84 eV."]}, "run_times": {"this_calculation": ["r²SCAN+U+V self-consistent Hubbard parameters by finite-difference linear response with ground states and bands (80 atoms, 2×2×2 k-mesh, spin-polarised): 40 min on 60 vCPUs (AMD EPYC)."]}}